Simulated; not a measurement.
{"formula": "AuS2O6F2", "space_group": "P-1", "property": "band gap", "method": {"name": "HSE06, without phonons or spin–orbit coupling, but for the values that name the coupling", "program": "dft", "known_error": "We have no test on such magnets, and in our tests on 44 magnetic insulators of 3d metals HSE06 missed the measured gap by 0.7 eV on average."}, "notes": ["Whether the gap is direct is judged in the zone of the magnetic cell, which is twice as large as the crystal's primitive cell and folds its bands.", "That is with the moments along c, and is only an estimate, since a magnet's band edges may be other states in the two methods.", "The remaining notes are on the crystal's structure and ground state.", "r²SCAN+rVV10 can choose the wrong magnetic order, or give one to a crystal that really has none."], "caution": "The crystal's structure or ground state is in some doubt; see the notes after the results.", "values": {"band_gap_eV": 2.59, "gap_type": "indirect", "least_direct_gap_eV": 2.66, "band_gap_with_spin_orbit_eV": 2.53, "sizes_of_the_largest_moments_within_atomic_spheres_μB": {"Au": 0.59}}, "structure": {"cell": {"a": 4.863, "b": 5.053, "c": 6.986, "alpha": 91.05, "beta": 96.29, "gamma": 114}, "sites": [["Au", "1a", 0, 0, 0], ["S", "2i", 0.3306, 0.6906, 0.7497], ["O", "2i", 0.0537, 0.6778, 0.8229], ["O", "2i", 0.3677, 0.4255, 0.7577], ["O", "2i", 0.4033, 0.0407, 0.1828], ["F", "2i", 0.2728, 0.7379, 0.5319]], "relaxed_in": "r²SCAN+rVV10", "starting_structure": "a calculated one from the Alexandria database"}, "ground_state": {"method": "r²SCAN+rVV10", "program": "dft", "energy_above_hull_meV_per_atom": 34, "band_gap_eV": 1.21, "band_gap_with_spin_orbit_eV": 1.15, "magnetic_order": "antiferromagnetic"}, "notes_on_the_results": {"notes": ["The gap with spin–orbit coupling is HSE06's, less the 0.06 eV that the coupling takes from the gap in r²SCAN+rVV10 on this structure.", "The remaining notes are on the crystal's structure and ground state.", "The crystal's relaxation began in space group P-3 with 11 atoms in the primitive cell, and didn't keep that symmetry.", "Against the structure on which the magnetic orders were first compared, the lowest one's relaxation strains the crystal by up to 9.7% and shifts atoms by up to 0.58 Å."]}, "run_times": {"this_property": ["HSE06 single point with band energies (22 atoms, 36 k-points, bands at 7 k-points, spin-polarised): 77 s on 16 vCPUs (AMD EPYC)."]}}